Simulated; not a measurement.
{"material": "amorphous Si₄₀Al₃₁Hf₂₉ oxynitride with 26% N", "nominal_atomic_percent": {"Al": 11.77, "Hf": 11.02, "N": 16.12, "O": 45.89, "Si": 15.19}, "how_its_cells_were_made": "The learned potential PET-MAD-S 1.6 cooled 6 melts of about 100 atoms (starting temperature 3600 to 4400 K) at 80 to 98 K/ps, with its pressure corrected to DFT's, to 45% of their starting temperature, and then to 300 K in a few ps. VASP, in r²SCAN+rVV10 without spin, then relaxed each glass's atoms and volume at 0 K. Springs kept the hot anions from pairing. So fast a quench leaves more disorder than a real glass has, and the composition may really crystallise or unmix.", "cell": "Number 4 of 6. One cell's values scatter about the glass's.", "atoms_in_the_cell": {"Al": 11, "Hf": 11, "N": 17, "O": 45, "Si": 16}, "structure": {"method": "A learned potential's quench, last relaxed in r²SCAN+rVV10 by our DFT code.", "cubic_cell_side_angstrom": 10.84, "positions_angstrom": {"Al": [[4.07, 5.45, 8.8], [7.22, 5.69, 3.99], [6.78, 8.83, 4.33], [1.47, 5.33, 1.49], [8.68, 3.56, 5.61], [9.24, 9.81, 9.75], [5.86, 3.38, 4.06], [9.41, 4.45, 9.4], [7.98, 7.05, 6.26], [2.82, 8.04, 7.23], [2.86, 7.87, 1.7]], "Hf": [[1.62, 0.65, 6.78], [2.15, 0.05, 2.72], [3.66, 5.78, 3.78], [10.52, 7.52, 8.43], [5.63, 7.91, 9.0], [5.21, 4.98, 1.06], [0.56, 5.98, 5.84], [4.44, 1.08, 4.97], [7.39, 0.91, 3.61], [1.39, 3.26, 4.03], [3.22, 3.51, 6.7]], "N": [[10.78, 3.21, 9.28], [9.45, 8.31, 2.05], [2.58, 4.48, 8.39], [5.37, 9.67, 7.8], [1.15, 7.49, 7.12], [6.24, 10.72, 5.09], [2.4, 4.9, 5.29], [10.65, 6.63, 4.06], [5.58, 5.06, 3.39], [8.55, 5.04, 2.91], [10.36, 4.12, 4.97], [3.37, 9.58, 1.47], [1.23, 7.14, 1.23], [7.47, 5.08, 5.88], [5.48, 1.84, 3.09], [7.93, 7.35, 4.3], [3.72, 1.17, 7.03]], "O": [[6.86, 6.73, 7.78], [8.97, 8.79, 8.4], [0.71, 9.78, 1.92], [3.79, 10.74, 9.71], [9.8, 9.08, 4.71], [3.84, 7.22, 8.43], [5.19, 5.93, 10.09], [9.32, 4.99, 0.21], [9.11, 0.77, 4.64], [9.0, 2.46, 6.95], [9.06, 2.73, 1.58], [8.07, 9.79, 0.16], [4.82, 3.07, 5.43], [0.27, 4.44, 2.48], [9.03, 0.34, 2.1], [1.79, 4.55, 0.02], [2.75, 7.71, 3.55], [10.82, 1.12, 0.29], [6.99, 4.25, 0.95], [5.36, 0.56, 0.78], [7.26, 9.73, 2.82], [7.27, 8.73, 6.16], [7.58, 0.28, 7.43], [5.27, 8.12, 3.84], [0.46, 1.69, 2.8], [9.59, 6.6, 6.87], [0.02, 5.61, 9.04], [0.96, 10.77, 4.88], [5.39, 8.88, 10.64], [1.49, 2.56, 6.24], [2.62, 4.46, 2.73], [7.89, 4.46, 8.54], [10.22, 0.04, 6.75], [3.87, 6.4, 1.71], [2.69, 9.77, 7.54], [4.57, 3.2, 0.78], [2.72, 1.73, 4.16], [5.21, 4.66, 7.65], [10.62, 8.8, 10.39], [3.47, 10.14, 4.32], [3.05, 1.4, 1.64], [1.17, 0.87, 8.69], [9.46, 0.74, 9.07], [7.51, 2.78, 4.47], [3.78, 7.81, 5.82]], "Si": [[4.62, 1.78, 1.57], [9.01, 0.97, 7.44], [3.84, 8.57, 4.41], [10.13, 1.53, 1.7], [8.52, 4.29, 1.4], [1.2, 4.39, 9.39], [8.45, 9.65, 1.7], [6.57, 10.1, 6.68], [0.05, 1.58, 9.58], [10.08, 5.09, 3.56], [4.0, 10.66, 8.11], [10.21, 10.56, 5.1], [6.81, 5.06, 7.48], [0.16, 8.43, 1.17], [4.43, 10.13, 0.29], [9.48, 7.81, 3.71]]}}, "density": {"method": "The volume that VASP's r²SCAN+rVV10 gave after the learned potential's quench.", "known_error": "It was 4% from the measured density (root mean square) in 45 oxide glasses and dense films.", "g_per_cm3": 4.78}, "thermal_conductivity": {"method": "Calculated by the harmonic theory of Allen and Feldman, in r²SCAN+rVV10 without spin, by our plane-wave PAW DFT code. That relaxed the cell's atoms again at its volume, to 0.003 eV/Å, and found its force constants by perturbation theory, at 500 eV and Γ. They were interpolated to 4×4×4 wavevectors, with the long-ranged forces of the Born charges. A mode's diffusivity sums its couplings to the others by the heat flux, and we gave that sum's delta function a Gaussian's standard deviation of 1.5 meV, which is four spacings of the lower half of the modes. The modes have Bose–Einstein statistics, and the structure is frozen at every temperature. Anharmonicity, the long free paths of sound waves, any electrons' heat and a film's interfaces are left out.", "known_error": "It usually reads low, and it failed its check on films. For about 55 bulk oxide glasses at room temperature, it gave a median 0.8 of the measured value, and 0.65 to 1.1 for eight in ten. About a quarter of those were measured as diffusivities, which we multiplied by our own heat capacities. For 19 oxide and nitride films the median was 0.8 too, but that range was 0.5 to 1.6, and it predicted the changes between one laboratory's films no better than assuming none. In–Zn and In–Ga–Zn oxides read 0.45 to 0.75, and no oxide of Hf or Zr could be checked. Other temperatures are nearly unchecked, and the cold values can be much lower still, as Si₃N₄'s was at 100 K.", "at_300_k_w_per_m_k": 0.766, "along_x_y_and_z_at_300_k_w_per_m_k": [0.728, 0.796, 0.775], "by_temperature_w_per_m_k": {"100 K": 0.335, "150 K": 0.491, "200 K": 0.61, "250 K": 0.699, "300 K": 0.766, "400 K": 0.856, "500 K": 0.91, "600 K": 0.944}}, "dielectric_response": {"method": "Perturbation theory in r²SCAN+rVV10 by our DFT code, on a shifted 2×2×2 mesh, with the ions' part from the harmonic modes at Γ. One soft mode can dominate that part in a cell.", "known_error": "These weren't themselves checked against measurements. In 356 oxide cells both constants were a median 2% above those of a method in VASP, whose static constant erred by about 25% against measured oxides. That one was 1.6 to 1.8 times too high for five of nine films with much La or Zr, and only 0.4 to 0.6 of the four highest measured constants, those of Nb₂O₅, SrTa₂O₆, LaLuO₃ and a bismuth borate.", "electronic_dielectric_constant": 3.39, "static_dielectric_constant": 9.28, "mean_born_charges_e": {"Al": 2.75, "Hf": 4.38, "N": -2.41, "O": -2.02, "Si": 3.36}}, "run_times": ["r²SCAN+rVV10 relaxation, perturbation theory with a field and Allen–Feldman sums in our DFT code (100 atoms): 529 s on 16 vCPUs (AMD EPYC)."]}